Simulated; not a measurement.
{"series": "MoO2Br2* + Si* → MoO2Br* + SiBr* on tetragonal MoSi₂(112)", "what_changes": "the layer that covers the face", "about": "These values are gathered from the members' own records, and the series may have further members that aren't given here. A pair of members is compared in the methods that have both. The methods disagree on it if two put it in opposite orders, each by more than any stated margin, and it's otherwise too close to tell if one is within that margin. Signs are counted likewise. A percentage is null where the mean size is within the margin. Agreement between methods doesn't show that they're right.", "quantities": [{"quantity": "the top above the reactants, in eV", "methods_and_checks": ["Plane-wave PAW DFT. rev-vdW-DF2 made the structures and vibrations, from starts that learned potentials proposed, and r²SCAN+rVV10, optB88-vdW and RPBE are single points on those structures. optB88-vdW is close kin to rev-vdW-DF2, so their agreement shows little. RPBE has no dispersion, so it binds large fragments too weakly, to the slab and to each other. A star marks what is adsorbed. Energies are electronic, with no zero-point energy unless they say so. PET-MAD ran with D3 dispersion. A covered cell keeps its whole layer, and no barrier to getting through that is counted. Against 15 barriers of small molecules on Ru, Rh, Ir and NiAl, derived from measurements (three are those of functionals that match molecular beams, one of them RPBE), the mean absolute error was 0.41 eV (46% of the mean size) in rev-vdW-DF2, 0.50 (55%) in r²SCAN+rVV10, 0.35 (39%) in optB88-vdW and 0.16 (18%) in RPBE. On average rev-vdW-DF2 put the 7 from the gas 0.56 eV (77%) too low, the 5 splittings on the surface 0.29 eV (31%) too low and the 3 recombinations 0.28 eV (22%) too high. In rev-vdW-DF2, 29 differences between them of over 0.2 eV (0.87 on average) were 58% off, and 86% had the right sign. So rev-vdW-DF2 missed our pass mark (0.2 eV and 25%, with differences under 50% off and 85% right in sign). RPBE met it. Trends between faces are barely tested. No measured case had a halogen, a precursor or a large ligand, or was on Mo or a silicide. That check is of clean faces. Among spectators only two values were checked, water's binding among O on Ru and CO's barrier to burning among O on Rh (with 0.44 of a layer, against the measured 0.5), and the mean absolute error was 0.18 eV (20% of the mean size) in rev-vdW-DF2, 0.33 (37%) in r²SCAN+rVV10, 0.18 (21%) in optB88-vdW and 0.27 (30%) in RPBE. These are too few for a pass."], "members": [{"member": "none", "rev-vdW-DF2": 0.98, "r²SCAN+rVV10": 0.87, "optB88-vdW": 0.9, "RPBE": 1.0}, {"member": "O*, 15 in the cell, or 12.1 a nm²", "note": "Its own record lists doubts. ", "rev-vdW-DF2": 2.78, "r²SCAN+rVV10": 3.01, "optB88-vdW": 2.85, "RPBE": 4.05}, {"member": "Si*, 21 in the cell, or 16.9 a nm²", "note": "Its own record lists doubts. ", "rev-vdW-DF2": 0.63, "r²SCAN+rVV10": 0.91, "optB88-vdW": 0.39, "RPBE": 0.54}], "agreement": {"margin": 0.05, "all methods but RPBE": {"on_each_member's_sign": {"agree": 3, "disagree": 0}, "on_each_pair's_order": {"agree": 2, "disagree": 0, "too_close_to_tell": 1}}, "all methods": {"on_each_member's_sign": {"agree": 3, "disagree": 0}, "on_each_pair's_order": {"agree": 2, "disagree": 0, "too_close_to_tell": 1}}, "r²SCAN+rVV10 against rev-vdW-DF2": {"on_each_member's_sign": {"agree": 3, "disagree": 0}, "on_each_pair's_order": {"agree": 2, "disagree": 0, "too_close_to_tell": 1}, "mean_difference": 0.133, "mean_absolute_difference_as_percent_of_the_mean_size": 14.1, "mean_absolute_difference_in_changes_between_members_as_percent_of_their_mean_size": 18.1}, "optB88-vdW against rev-vdW-DF2": {"on_each_member's_sign": {"agree": 3, "disagree": 0}, "on_each_pair's_order": {"agree": 3, "disagree": 0}, "mean_difference": -0.0833, "mean_absolute_difference_as_percent_of_the_mean_size": 8.9, "mean_absolute_difference_in_changes_between_members_as_percent_of_their_mean_size": 14.4}, "RPBE against rev-vdW-DF2": {"on_each_member's_sign": {"agree": 3, "disagree": 0}, "on_each_pair's_order": {"agree": 3, "disagree": 0}, "mean_difference": 0.4, "mean_absolute_difference_as_percent_of_the_mean_size": 31.4, "mean_absolute_difference_in_changes_between_members_as_percent_of_their_mean_size": 63.3}}}]}